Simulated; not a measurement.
{"formula": "C9H10N2O", "space_group": "P-1", "property": "Bader charges", "method": {"name": "r²SCAN+rVV10, with Bader's analysis of the density", "program": "our DFT code", "known_error": "In our tests on over 100 crystals, our DFT code's and VASP's mean charges of an element differed by 0.01 e in the median, and by about 0.3 e at most, in perchlorates, where our DFT code's match a calculation with all the electrons."}, "notes": ["Sites are numbered by element in the order of the structure's list, and are given only where an element's atoms differ by 0.05 e or more.", "A Bader charge is not an oxidation state: in a salt it's usually smaller, and in an alloy it also counts how the atoms share the space.", "Our own script averages the atoms' charges, and gives any maximum of the density on a bond between two like atoms of a non-metal or metalloid to those atoms.", "The remaining notes are on the crystal's structure and ground state.", "In a crystal of molecules, the gap in r²SCAN+rVV10 was typically 35 to 45% narrower than by G₀W₀ in our tests."], "values": {"mean_charges_e": {"C": 0.3, "H": 0.11, "O": -1.19, "N": -1.33}, "charges_of_unlike_sites_e": {"C1": -0.02, "C2": 0.02, "C3": 0.0, "C4": 0.42, "C5": -0.01, "C6": 0.94, "C7": 0.56, "C8": 0.31, "C9": 0.5, "H1": 0.07, "H2": 0.06, "H3": 0.03, "H4": 0.06, "H5": 0.05, "H6": 0.0, "H7": 0.03, "H8": 0.07, "H9": 0.62, "H10": 0.15, "N1": -1.36, "N2": -1.29}, "mean_basin_volumes_Å3": {"C": 9.3, "H": 5.9, "O": 17.1, "N": 12.7}}, "structure": {"cell": {"a": 7.109, "b": 8.029, "c": 8.185, "alpha": 61.07, "beta": 67.19, "gamma": 86.29}, "sites": [["C", "2i", -0.0055, 0.4339, 0.3207], ["C", "2i", 0.0111, 0.2634, 0.3097], ["C", "2i", 0.119, 0.6031, 0.1599], ["C", "2i", 0.152, 0.2606, 0.1404], ["C", "2i", 0.1818, 0.0885, 0.1155], ["C", "2i", 0.2597, 0.6039, 0.9831], ["C", "2i", 0.3706, 0.2118, 0.5332], ["C", "2i", 0.4192, 0.4721, 0.7898], ["C", "2i", 0.4861, 0.6668, 0.6854], ["H", "2i", 0.0932, 0.8671, 0.5652], ["H", "2i", 0.1198, 0.5709, 0.5424], ["H", "2i", 0.0699, 0.9659, 0.2495], ["H", "2i", 0.1111, 0.7366, 0.1629], ["H", "2i", 0.1648, 0.1131, -0.0214], ["H", "2i", 0.2665, 0.3007, 0.5833], ["H", "2i", 0.277, 0.0979, 0.5484], ["H", "2i", 0.3372, 0.0527, 0.0978], ["H", "2i", 0.4505, -0.014, 0.7209], ["H", "2i", 0.461, 0.3622, 0.7475], ["O", "2i", 0.4821, 0.1283, 0.6585], ["N", "2i", 0.2736, 0.4311, 0.9797], ["N", "2i", 0.39, 0.747, 0.8047]], "relaxed_in": "r²SCAN+rVV10", "starting_structure": "a measured one from the Crystallography Open Database"}, "ground_state": {"method": "r²SCAN+rVV10", "program": "our DFT code", "energy_above_hull_meV_per_atom": 176, "magnetic_order": "none"}, "notes_on_the_results": {"notes": ["The remaining notes are on the crystal's structure and ground state.", "Its volume ends 8% smaller than in the measured structure from which it began. The calculation leaves out thermal and zero-point expansion."]}, "run_times": {"this_property": ["Our DFT code, r²SCAN+rVV10 single point with Bader charges (44 atoms, 120 k-points): 39 s on 16 vCPUs (Intel Xeon)."]}}